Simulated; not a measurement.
{"formula": "ScPtCu", "space_group": "Cmcm", "property": "optical response and colour of a metal", "method": {"name": "r²SCAN", "program": "dft", "known_error": "In our tests on 21 metals, its reflectance near 633 nm missed the measured one by 4 percentage points in the median, but by 19 to 28 in copper, TiN and AuAl₂, and in an earlier test by 38 in VN."}, "notes": ["The spectrum is that of independent particles, without local fields or spin–orbit coupling. The free electrons' damping isn't calculated, but taken as 0.1 eV. The transitions between bands are smeared by 0.1 eV, and their lifetimes, which would smooth peaks and dips, are left out.", "A reflectance is a flat surface's at normal incidence, and the colour is that of its mirror reflection in daylight. They and ε are means over polarisations. The film is free-standing and has that mean ε, and the sunlight is AM1.5G. The sphere is far smaller than the wavelength, and a value for a range is a mean over photon energy.", "r²SCAN puts the filled d bands of Cu too high, so any transitions from them begin too low, in a true metal by some tenths of an eV.", "The lowest plasmon is taken as the first energy at which ε₁ rises through zero with an ε₂ under 2, or under 5 if that zero is sharp. The strongest peak of energy loss can lie far higher. Over 8 eV ε₁ often grazes zero, so the plasmon can be many eV wide, and another zero could have counted. Its energy hasn't been tested against measurement."], "values": {"unscreened_plasma_energy_of_free_electrons_eV": 4.71, "least_unscreened_plasma_energy_over_polarisations_eV": 4.2, "polarisation_of_plasmon_and_onset": "along b", "lowest_plasmon_eV": 12.81, "interband_onset_eV": null, "reflectance_percent": {"450 nm": 50, "550 nm": 50, "633 nm": 53, "650 nm": 56}, "permittivity_at_633_nm": {"ε1": -2.0, "ε2": 14}, "interband_ε2": {"0.5 eV": 102, "0.75 eV": 51, "1 eV": 40, "1.25 eV": 36, "1.5 eV": 19, "2 eV": 14, "3 eV": 12, "5 eV": 13}, "plasmonic_quality_−ε1/ε2_at_633_nm": 0.15, "colour_CIELAB": {"L*": 76, "a*": 1, "b*": 1, "C*": 1}, "sunlight_absorbed_by_an_opaque_piece_percent": 36, "daylight_through_a_10_nm_film_percent": 29, "width_of_hyperbolic_range_eV": 0.0, "absorption_of_a_small_sphere_in_water_um2_per_um3": {"400 to 700 nm": 19, "700 to 1350 nm": 4.6}, "mean_interband_ε2_from_800_to_2500_nm": 45}, "structure": {"cell": {"a": 4.77, "b": 7.714, "c": 5.326}, "sites": [["Sc", "4c", 0, 0.3465, 0.25], ["Pt", "4c", 0, 0.6943, 0.25], ["Cu", "4a", 0, 0, 0]], "relaxed_in": "r²SCAN", "starting_structure": "a calculated one from the Alexandria database"}, "ground_state": {"method": "r²SCAN", "program": "dft", "energy_above_hull_meV_per_atom": 120, "magnetic_order": "none"}, "notes_on_the_results": {"notes": ["The free electrons' plasma energy is 4.71 eV (4.6 along a, 5.2 along b and 4.2 along c). The plasmon is given for light polarised along b, where the crystal conducts best. That polarisation's ε₁ first rises through zero at 2.45 eV, but with an ε₂ of 11 that is too damped to count as a plasmon. The lowest zero that is sharp, or has little loss, is the plasmon at 12.81 eV.", "Up to 8 eV, the mean ε₂ of the transitions between bands has a local peak of 13 at 5.0 eV. For light polarised along b, the ε₂ of the transitions between bands is already over 1 at 0.3 eV, the lowest energy that is looked at, so no onset is given. A clear window, in which it stays under 1 just above the plasmon, is looked for only where the plasmon lies under 5 eV.", "At 633 nm, by axis, ε is −5.1 + 8.4i along a, −3.3 + 9.6i along b and 2.2 + 23i along c. Depending on the polarisation, it reflects 56% along a, 50% along b and 55% along c, a contrast of 6 points.", "The absorption of a small sphere of it in water has no strong, clear peak between 0.5 and 5 eV, but rises to 42 μm² per μm³ by 5 eV. The sphere's plasmon needs ε₁ near −3.5 and a small ε₂.", "From 3.34 eV to 5.03 eV, ε₁ is negative for one polarisation and positive for another, and that is the widest of several such stretches. But to count as hyperbolic it has to be larger in size than ε₂ in both, and no such range is 0.05 eV wide. Within that stretch it comes nearest at 3.84 eV, where ε is 1.7 + 8.4i along a, 1.3 + 9.2i along b and −2.9 + 9.4i along c."]}, "run_times": {"this_property": ["r²SCAN single point with independent-particle optics (6 atoms, 576 k-points, 288-point k-mesh for the optics, 100 bands, k·p interpolation between the k-points): 79 s on 4 vCPUs (AMD EPYC)."]}}